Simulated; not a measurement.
{"defect": "Ga in place of Al", "place": "5.1 Å into the amorphous Al₂O₃ from interface 1, amorphous InGa₃Zn₂O₈ under amorphous Al₂O₃", "stack": "amorphous Al₂O₃ on amorphous InGa₃Zn₂O₈", "series": ["Ga on the Al site of amorphous Al₂O₃ in a stack of amorphous Al₂O₃ on amorphous InGa₃Zn₂O₈, by its depth at interface 1, amorphous InGa₃Zn₂O₈ under amorphous Al₂O₃"], "model": "The clean cell has 270 atoms and is 11.0 × 11.0 Å in the plane. It repeats 14 Å of amorphous InGa₃Zn₂O₈ and 11 Å of amorphous Al₂O₃, with no vacuum. The periodic stack has 14 Å of amorphous InGa₃Zn₂O₈ and 11 Å of amorphous Al₂O₃, with two abrupt interfaces and no hydrogen. Both glasses were melted and quenched together, with walls to keep their cations from mixing, on the learned potential NEP89, and then annealed on the learned potential PET-MAD, while a restraint kept the layers from polarising along the normal. This one was chosen from 8 that r²SCAN relaxed, by their energies, gaps, built-in fields and odd coordinations. It was quenched as InGaZnO₄, and Ga then replaced half of the In, evenly in depth and on the sites with fewer neighbours. r²SCAN aged it by keeping whichever of 1022 local disturbances lowered it, and relaxed its atoms and its period at a fixed area. The glass rearranged on that replacement, with atoms moving by up to 2.2 Å, so a site may have other neighbours than in the InGaZnO₄ stack. It is one model of many possible local structures.", "method": "Plane-wave PAW DFT in our DFT code, with waves that fade out about a cutoff of 510 eV and end at 561, the one k-point (¼, ¼, ¼) and 0.01 eV of Gaussian smearing. The meta-GGA r²SCAN and the screened hybrid HSE06 each relaxed all the atoms, at a fixed lattice. The learned potential PET-MAD, which knows no charge, relaxed 46 starts near this site and proposed 10 forms. Rough neutral single points, and then the relaxed states' orbitals, suggested which charges could be stable with the Fermi level between about 0.1 and 4.5 eV on HSE06's scale below. No charge past ±4 was tried, nor past ±2 in a cell that differs from the clean one only by an O atom or an added H. r²SCAN relaxed the likeliest forms, and some that were built by rule, with the charge +2, +1, 0 or −1. In each charge that it held, it also relaxed any new form among the lowest two that another learned potential found from those forms and 32 or more distortions. That search had two rounds, whose starts and forms are counted together, repeats included. The second had more and other distortions, and handed up to twice as many forms to r²SCAN. HSE06 relaxed the lowest of them and further starts, with the charge +2, +1, 0 or −1. Each charge's lowest state was then solved again, in every functional, with a free spin and a search for lower electronic states. A charge counts only if it stays at the defect. Its periodic images are removed by this study's own solution of Komsa and Pasquarello's model, with a Gaussian charge and a fitted dipole between layers of calculated permittivity, lined up at the far atoms. As a check, HSE06 relaxed each state again in a cell of twice the area, without that search. A layer's band edges are calculated apart, in the same functional on a k-mesh, and lined up by the potential at its inner atoms. They are the bulk material's, and lack a thin layer's confinement, though a monolayer's are those of the lone sheet. A crystal's have r²SCAN's shift from spin–orbit coupling, which nothing else has, and a glass's lie in the tails of its bands. No energy has vibrations or temperature.", "known_errors": "Against 10 measured levels of dangling bonds at Si and SiC under SiO₂, HSE06 was 0.58 eV off on average (28% of the gap). That failed our check, as it did no better between like cases than predicting no change. On Si its +1/0 levels were on average 0.31 eV too low (28%), and its 0/−1 levels 0.13 eV too high (12%). On SiC those of a C adatom over a second-layer C, which may not be the measured centre, were 2.01 eV too high (62%). Against 46 measured levels of main-group defects in bulk crystals, placed in the middle of such stacks' channels, HSE06 gave a value for 43, and was 0.13 eV off on average (7% of the gap). That missed our marks, but beat predicting no change between like cases. Against 24 measured levels of transition metals placed likewise, HSE06 was 0.18 eV off on average (13% of the gap). That passed our check. Against 9 measured levels in insulators, which are less surely assigned, HSE06 gave a value for 7, and was 0.54 eV off on average (8% of the insulator's calculated gap), mostly too low. That missed our marks, but beat predicting no change between like cases. Against 36 measured valence offsets at insulators, HSE06 was 0.73 eV off on average (36% of their size), mostly too low. That missed our marks, but beat predicting no change between like cases. HSE06's isotropic hyperfine couplings were a median of 22% from 9 measured ones. That missed our marks, but beat predicting no change between like cases. A 4×4 k-mesh moved r²SCAN's formation energies of seven defects by up to 0.03 eV (about 1%) in a stack on Si that is 12 Å wide, and a Si vacancy's by 0.18 eV (about 5%) in one of 11 Å. The search for forms had one round unless the method says two, and it can miss a lower one, above all in a glass. After one round, a harder search put some charge over 0.1 eV lower in r²SCAN in 18 of 70 random defects, by 0.55 eV on average (19% of those formation energies) and up to 1.3. After two, a third round did so in 8 of 50 others, by 0.47 eV on average (23% of those formation energies) and up to 1.0. A state with fewer than two unpaired electrons had our DFT code's light search for lower electronic states, and its standard one lowered none of 180 such states. In 139 defects, VASP's r²SCAN levels on the same structures differed by 0.02 eV on average (0.8% of the first layer's HSE06 gap).", "notes": ["The defect may have further levels in its own layer's wider gap, since a charge whose orbital lies in the bands of amorphous InGa₃Zn₂O₈ can't be kept on it here.", "A level within about 1 eV of an edge of amorphous Al₂O₃ may be that of a carrier which the glass traps by itself, beside the defect.", "In HSE06 the valence band of amorphous Al₂O₃ reaches into the gap of amorphous InGa₃Zn₂O₈, to 0.35 eV, so a level or a Fermi level under that lies in that band."], "conventions": "Edges, levels and orbitals count from each functional's own valence edge of amorphous InGa₃Zn₂O₈, where that layer comes nearest to the defect. A formation energy has the Fermi level there, and exchanges atoms with α-Ga and fcc Al. A solid element has its r²SCAN structure, a dense k-mesh, and no spin unless it's Cr, Mn, Fe, Co or Ni. A hybrid's energy for a metal is a doubtful zero, as the program often warned there of an unstable state, and its search lowered Co and Ni by 0.1 to 0.3 eV an atom. Atoms keep their numbers in the clean stack. The near atoms' places count from the defect's centre, with z across the layers. Each is at its periodic image nearest that, so a bond may cross the cell's edge. An IAO charge is an atom's charge in our DFT code's intrinsic atomic orbitals. A distortion includes any shift of whole layers against each other, which so small a cell can exaggerate.", "the_site_in_the_clean_stack_in_HSE06": {"atoms": [{"atom": "Al156", "bonds_angstrom": ["O 1.789", "O 1.822", "O 1.868", "O 1.959", "O 1.982", "O 2.079"], "iao_charge": 1.29}]}, "band_edges_eV": {"HSE06": {"amorphous InGa₃Zn₂O₈": {"valence": 0.0, "conduction": 2.86}, "amorphous Al₂O₃": {"valence": 0.35, "conduction": 5.79}}, "HISS": {"amorphous InGa₃Zn₂O₈": {"valence": 0.0, "conduction": 3.81}, "amorphous Al₂O₃": {"valence": 0.29, "conduction": 6.8}}, "TASK": {"amorphous InGa₃Zn₂O₈": {"valence": 0.0, "conduction": 2.71}, "amorphous Al₂O₃": {"valence": 0.24, "conduction": 6.36}}, "r²SCAN": {"amorphous InGa₃Zn₂O₈": {"valence": 0.0, "conduction": 1.71}, "amorphous Al₂O₃": {"valence": 0.3, "conduction": 4.67}}}, "lowest held charges as the Fermi level rises through the gap of amorphous InGa₃Zn₂O₈": {"HSE06": ["+1", "0"], "HISS": ["+1", "0"], "TASK": ["0"], "r²SCAN": ["+1", "0"]}, "charge_transition_levels": [{"charges": "+1/0", "eV": {"HSE06": 1.0, "HISS": 1.49, "TASK": -0.13, "r²SCAN": 0.23}, "against amorphous InGa₃Zn₂O₈": {"in the gap": ["HSE06", "HISS", "r²SCAN"], "under the valence edge": ["TASK"]}, "in_HSE06": {"both_charges_can_be_the_lowest": true, "mass_weighted_distortion_angstrom_root_u": 4.2, "note": "The two charges differ in their bonds, so the distortion and any relaxation energy include that rebonding, which may have a barrier.", "from the edges of amorphous InGa₃Zn₂O₈, eV": {"over_valence": 1.0, "under_conduction": 1.86}, "from the edges of amorphous Al₂O₃, eV": {"over_valence": 0.65, "under_conduction": 4.79}, "at the fixed atoms of charge +1": {"vertical_level_eV": 2.8, "relaxation_energy_eV": 1.81}, "eV in a cell of twice the area": 1.01}}], "charge_states": [{"charge": "+1", "formation_energy_eV": {"HSE06": 2.19, "HISS": 1.86, "r²SCAN": 2.99}, "in_HSE06": {"net_spin_moment_mu_B": 1, "atoms": [{"atom": "Ga271", "bonds_angstrom": {"O212": 1.859, "O239": 1.904, "O196": 1.957, "O228": 1.971, "O79": 2.004, "O210": 2.21}, "iao_charge": 1.16}, {"atom": "O207", "bonds_angstrom": {"Al189": 1.877, "Al142": 1.993, "Al162": 2.048}, "bond_angles_degrees": [102.3, 112.1, 129.9], "iao_charge": -0.54, "iao_charge_in_the_clean_stack": -0.89}, {"atom": "O123", "bonds_angstrom": {"Al175": 1.813, "Al162": 1.835, "Al142": 1.922}, "bond_angles_degrees": [113.8, 115.3, 116.2], "iao_charge": -0.75, "iao_charge_in_the_clean_stack": -0.89}, {"atom": "O82", "bonds_angstrom": {"Al172": 1.888, "Al153": 1.914, "Al176": 2.063, "Al171": 2.137}, "bond_angles_degrees": [88.8, 89.8, 94.5, 96.6, 97.9, 172.4], "iao_charge": -0.87, "iao_charge_in_the_clean_stack": -0.87}, {"atom": "Al149", "bonds_angstrom": {"O105": 1.734, "O204": 1.757, "O134": 1.758, "O130": 1.779}, "bond_angles_degrees": [93.4, 94.0, 114.5, 115.2, 117.3, 118.5], "iao_charge": 1.31, "iao_charge_in_the_clean_stack": 1.29}, {"atom": "Al165", "bonds_angstrom": {"O212": 1.777, "O244": 1.783, "O97": 1.829, "O251": 1.849}, "bond_angles_degrees": [92.2, 100.5, 108.6, 112.5, 113.2, 126.0], "iao_charge": 1.37, "iao_charge_in_the_clean_stack": 1.35}, {"atom": "O222", "bonds_angstrom": {"Al177": 1.702, "Al162": 1.717}, "bond_angles_degrees": [138.9], "iao_charge": -0.93, "iao_charge_in_the_clean_stack": -0.91}], "new_bonds_angstrom": {"O79–Ga271": 2.0, "O82–Al176": 2.06, "O196–Ga271": 1.96, "O210–Ga271": 2.21, "O212–Ga271": 1.86, "O228–Ga271": 1.97, "O239–Ga271": 1.9}, "broken_bonds_angstrom": {"O82–Al149": 2.67, "Al165–O222": 2.49}, "largest_move_of_a_host_atom_angstrom": {"within 5 Å": 0.28, "beyond": 0.22}, "hirshfeld_spins": {"O207": 0.63, "O123": 0.28}, "hyperfine_couplings_MHz": [{"atom": "O207", "isotope": "O-17", "isotropic": -46.0, "principal_values": [-263.7, 61.8, 63.8]}, {"atom": "O123", "isotope": "O-17", "isotropic": -39.8, "principal_values": [-143.7, 12.0, 12.4]}, {"atom": "Al189", "isotope": "Al-27", "isotropic": -14.0, "principal_values": [-15.5, -15.3, -11.3]}, {"atom": "O196", "isotope": "O-17", "isotropic": -3.9, "principal_values": [-9.8, -1.0, -0.8]}], "localised_orbitals": [{"eV": 2.02, "spin": "down", "filling": 0.0, "share_on_the_near_atoms": 0.65, "largest_shares": {"O207": 0.59, "O123": 0.27}}], "included_correction_for_periodic_images_eV": 0.09, "near_atoms_angstrom": {"Ga271": [-0.01, -0.05, 0.05], "O239": [1.71, 0.69, -0.31], "O212": [0.29, -0.45, 1.84], "O196": [-0.46, 1.85, 0.18], "O228": [0.88, -1.6, -0.78], "O79": [-2.0, -0.26, 0.09], "O210": [-0.49, 0.16, -2.1], "Al189": [1.28, 2.4, -0.09], "Al154": [-2.15, -0.61, -1.65], "Al174": [-2.21, 1.8, -0.06], "Al176": [2.72, -0.71, -0.79], "Al171": [0.34, -1.46, -2.61], "Al162": [1.55, 0.65, 2.64], "O205": [-1.36, -2.16, -2.03], "Al165": [-0.74, -1.01, 3.17], "O207": [1.73, 2.47, 1.73], "Al188": [1.49, -3.25, -0.43], "O82": [2.35, -0.76, -2.82], "O244": [-2.32, -0.19, 3.05], "O222": [0.43, 1.07, 3.88], "O251": [-1.26, -2.78, 2.99], "O123": [3.26, 1.31, 2.69], "O134": [0.02, -1.0, -4.4], "Al175": [4.48, 0.44, 1.68], "Al172": [2.93, -2.52, -3.15], "O97": [-0.22, -1.27, 4.9], "Al153": [4.04, 0.09, -3.11], "Al177": [-0.21, 2.47, 4.61], "Al142": [3.35, 3.23, 2.61], "Al149": [1.5, -0.98, -5.34], "O204": [2.74, -2.15, -4.91], "O105": [2.08, 0.6, -5.74], "O130": [1.43, -1.5, -7.04]}}, "change of HSE06's formation energy in a cell of twice the area, eV": -0.02}, {"charge": "0", "formation_energy_eV": {"HSE06": 3.18, "HISS": 3.34, "r²SCAN": 3.21}, "in_HSE06": {"net_spin_moment_mu_B": 0, "atoms": [{"atom": "Ga271", "bonds_angstrom": {"O212": 1.84, "O239": 1.894, "O196": 1.938, "O228": 2.002, "O79": 2.028, "O210": 2.178}, "iao_charge": 1.15}], "new_bonds_angstrom": {"O79–Ga271": 2.03, "O196–Ga271": 1.94, "O210–Ga271": 2.18, "O212–Ga271": 1.84, "O228–Ga271": 2.0, "O239–Ga271": 1.89}, "largest_move_of_a_host_atom_angstrom": {"within 5 Å": 0.1, "beyond": 0.02}, "included_correction_for_periodic_images_eV": 0.0, "near_atoms_angstrom": {"Ga271": [0.0, 0.0, 0.0], "O212": [0.36, -0.38, 1.76], "O239": [1.7, 0.72, -0.41], "O196": [-0.48, 1.87, 0.11], "O228": [0.91, -1.57, -0.84], "O79": [-2.01, -0.24, 0.08], "O210": [-0.51, 0.15, -2.11], "Al189": [1.3, 2.41, -0.03], "Al154": [-2.16, -0.61, -1.65], "Al174": [-2.22, 1.8, -0.06], "Al176": [2.75, -0.7, -0.66], "Al171": [0.32, -1.47, -2.63], "Al162": [1.61, 0.79, 2.59], "O205": [-1.37, -2.16, -2.02], "Al165": [-0.63, -0.85, 3.18], "O207": [1.73, 2.45, 1.7], "Al188": [1.5, -3.24, -0.48]}}, "change of HSE06's formation energy in a cell of twice the area, eV": -0.01}], "to_add_to_HSE06's_formation_energies_eV": {"with Al from amorphous Al₂O₃ that is in equilibrium with the element O": -7.49}, "charges_tried_and_not_held": {"HSE06": {"+2": "the charge or a change of bonds went elsewhere in the stack", "−1": "an electron lay in the stack's own empty states, wholly or in part"}, "r²SCAN": {"+2": "a hole lay in the stack's own filled states, wholly or in part", "−1": "an electron lay in the stack's own empty states, wholly or in part"}}, "agreement_of_the_functionals": {"formation_energies_of_one_sign": "2 of 2"}, "run_times": ["r²SCAN relaxation in our DFT code, 13 runs (270 atoms): 85 to 699 s each on 16 vCPUs (AMD EPYC, Intel Xeon, Intel Xeon 6975P-C).", "search of the defect's forms with the learned potential PET-MAD, 2 runs (270 atoms): 232 to 335 s each on 16 vCPUs (AMD EPYC).", "r²SCAN single point with a search for lower states in our DFT code, 3 runs (270 atoms): 137 to 355 s each on 16 vCPUs (AMD EPYC).", "r²SCAN rough single points on the proposed forms in our DFT code, 2 runs (270 atoms): 111 to 204 s each on 16 vCPUs (AMD EPYC, Intel Xeon).", "relaxations with a learned potential, and not DFT, 4 runs (270 atoms): 7 to 12 s each on one shared H100.", "HSE06 relaxation in our DFT code, 2 runs (270 to 540 atoms): 25 to 29 s each on one H200.", "HSE06 single point with a search for lower states in our DFT code, 3 runs (270 atoms): 588 to 762 s each on 32 vCPUs (AMD EPYC).", "HSE06 relaxation in our DFT code, 2 runs (270 atoms): 854 to 1,671 s each on 32 vCPUs (Intel Xeon).", "HSE06 relaxation in our DFT code, 2 runs (270 atoms): 333 to 1,342 s each on 16 vCPUs (AMD EPYC, Intel Xeon).", "HISS single point with a search for lower states in our DFT code, 2 runs (270 atoms): 70 to 102 s each on one H100.", "HISS single point with a search for lower states in our DFT code (270 atoms): 559 s on 32 vCPUs (AMD EPYC).", "TASK single point with a search for lower states in our DFT code, 2 runs (270 atoms): 13 to 16 s each on one H100.", "TASK single point with a search for lower states in our DFT code (270 atoms): 145 s on 16 vCPUs (AMD EPYC).", "HSE06 single point with a search for lower states in our DFT code (270 atoms): 47 s on one H100.", "r²SCAN relaxation in our DFT code (270 atoms): 20 s on one H100.", "HSE06 relaxation in our DFT code, 2 runs (540 atoms): 43 to 107 s each on one H100."]}